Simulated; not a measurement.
{"formula": "Sr2ZrPd3Sb4", "space_group": "P-4m2", "property": "optical response and colour of a metal", "method": {"name": "r²SCAN", "program": "dft", "known_error": "In our tests on 21 metals, its reflectance near 633 nm missed the measured one by 4 percentage points in the median, but by 19 to 28 in copper, TiN and AuAl₂, and in an earlier test by 38 in VN."}, "notes": ["The spectrum is that of independent particles, without local fields or spin–orbit coupling. The free electrons' damping isn't calculated, but taken as 0.1 eV. The transitions between bands are smeared by 0.1 eV, and their lifetimes, which would smooth peaks and dips, are left out.", "A reflectance is a flat surface's at normal incidence, and the colour is that of its mirror reflection in daylight. They and ε are means over polarisations. The film is free-standing and has that mean ε, and the sunlight is AM1.5G. The sphere is far smaller than the wavelength, and a value for a range is a mean over photon energy. The dip is the lowest clear local minimum from 390 to 750 nm, and its place is only rough.", "The lowest plasmon is taken as the first energy at which ε₁ rises through zero with an ε₂ under 2, or under 5 if that zero is sharp. The strongest peak of energy loss can lie far higher. Over 8 eV ε₁ often grazes zero, so the plasmon can be many eV wide, and another zero could have counted. Its energy hasn't been tested against measurement."], "structure": {"cell": {"a": 4.593, "c": 11.658}, "sites": [["Sr", "2g", 0, 0.5, 0.2659], ["Zr", "1a", 0, 0, 0], ["Pd", "1b", 0.5, 0.5, 0], ["Pd", "2g", 0, 0.5, 0.6263], ["Sb", "1c", 0.5, 0.5, 0.5], ["Sb", "1d", 0, 0, 0.5], ["Sb", "2g", 0, 0.5, 0.8575]], "relaxed_in": "r²SCAN", "starting_structure": "a calculated one from the Alexandria database"}, "values": {"unscreened_plasma_energy_of_free_electrons_eV": 3.28, "least_unscreened_plasma_energy_over_polarisations_eV": 0.89, "polarisation_of_plasmon_and_onset": "across c", "lowest_plasmon_eV": 13.54, "interband_onset_eV": null, "reflectance_percent": {"450 nm": 38, "550 nm": 40, "633 nm": 39, "650 nm": 41}, "permittivity_at_633_nm": {"ε1": 5.3, "ε2": 11}, "dip_in_reflectance": {"wavelength_nm": 460, "reflectance_percent": 38}, "interband_ε2": {"0.5 eV": 25, "0.75 eV": 13, "1 eV": 11, "1.25 eV": 11, "1.5 eV": 9.7, "2 eV": 11, "3 eV": 11, "5 eV": 8.6}, "colour_CIELAB": {"L*": 69, "a*": 0, "b*": 1, "C*": 1}, "sunlight_absorbed_by_an_opaque_piece_percent": 53, "daylight_through_a_10_nm_film_percent": 36, "width_of_hyperbolic_range_eV": 0.77, "absorption_of_a_small_sphere_in_water_um2_per_um3": {"400 to 700 nm": 17, "700 to 1350 nm": 9.2}, "mean_interband_ε2_from_800_to_2500_nm": 13}, "ground_state": {"method": "r²SCAN", "program": "dft", "energy_above_hull_meV_per_atom": 59, "magnetic_order": "none"}, "notes_on_the_results": {"notes": ["The free electrons' plasma energy is 3.28 eV (4.0 across c and 0.9 along c). The plasmon is given for light polarised across c, where the crystal conducts best. That polarisation's ε₁ first rises through zero at 1.48 eV, but with an ε₂ of 9.4 that is too damped to count as a plasmon. The lowest zero that is sharp, or has little loss, is the plasmon at 13.54 eV.", "Up to 8 eV, the mean ε₂ of the transitions between bands has local peaks of 12 at 2.2 eV and 10 at 4.7 eV. For light polarised across c, the ε₂ of the transitions between bands is already over 1 at 0.3 eV, the lowest energy that is looked at, so no onset is given. A clear window, in which it stays under 1 just above the plasmon, is looked for only where the plasmon lies under 5 eV.", "At 633 nm, depending on the polarisation, it reflects 37% across c and 42% along c, a contrast of 5 points.", "The absorption of a small sphere of it in water has no strong, clear peak between 0.5 and 5 eV, but rises to 59 μm² per μm³ by 5 eV. The sphere's plasmon needs ε₁ near −3.5 and a small ε₂.", "From 0.3 eV, the lowest energy that is looked at, to 1.07 eV the crystal is hyperbolic: ε₁ is negative for one polarisation and positive for another, and in both larger in size than ε₂. The loss matters least at 0.36 eV, where ε is −159 + 79i across c and 27 + 11i along c. Its upper end is set by the negative ε₁, and just beyond it ε is −9.5 + 9.8i across c."]}, "run_times": {"this_property": ["r²SCAN single point with independent-particle optics (10 atoms, 256 k-points, 128-point k-mesh for the optics, 174 bands, k·p interpolation between the k-points): 3.2 min on 4 vCPUs (AMD EPYC)."]}}